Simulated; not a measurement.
{"series": "Ions by the loss of X from Mg(NCO)X, in the gas", "what_changes": "the ligand X", "about": "These values are gathered from the members' own records, and the series may have further members that aren't given here. A pair of members is compared in the methods that have both. The methods disagree on it if two put it in opposite orders, each by more than any stated margin, and it's otherwise too close to tell if one is within that margin. Signs are counted likewise. A percentage is null where the mean size is within the margin. Agreement between methods doesn't show that they're right.", "quantities": [{"quantity": "the threshold at 0 K of dissociative attachment, with the electron on what is lost, in eV", "methods_and_checks": ["A threshold is the least energy that an electron has to bring for the parts at rest, with no barrier or resonance calculated, and a negative one means that the step gives out energy. Single points in PySCF, in a triple-zeta basis with diffuse functions (quadruple zeta for CCSD(T)), on ωB97X-D3(BJ) structures, with a shared spin–orbit shift and, unless the value is vertical, zero-point energy. A member may never have been made. Each ion has the lowest form that any start reached. Other isomers weren't searched for, and may lie lower. Thresholds of attachment aren't checked against measurements."], "members": [{"member": "e⁻ + MgCp(NCO) → Mg(NCO) + Cp⁻ (X = Cp)", "ωB97M-V": 1.87, "PBE0-D3(BJ)": 1.75, "r²SCAN-D4": 1.76, "B2GP-PLYP-D3(BJ)": 1.77, "CCSD(T)": 1.88}, {"member": "e⁻ + MgCl(NCO) → Mg(NCO) + Cl⁻ (X = Cl)", "ωB97M-V": 1.25, "PBE0-D3(BJ)": 1.1, "r²SCAN-D4": 1.13, "B2GP-PLYP-D3(BJ)": 1.17, "CCSD(T)": 1.24}, {"member": "e⁻ + Mg(NCO)2 → Mg(NCO) + NCO⁻ (X = NCO, isocyanato)", "ωB97M-V": 1.3, "PBE0-D3(BJ)": 1.18, "r²SCAN-D4": 1.22, "B2GP-PLYP-D3(BJ)": 1.22, "CCSD(T)": 1.24}], "agreement": {"margin": 0.05, "all methods": {"on_each_member's_sign": {"agree": 3, "disagree": 0}, "on_each_pair's_order": {"agree": 2, "disagree": 0, "too_close_to_tell": 1}}, "PBE0-D3(BJ) against ωB97M-V": {"on_each_member's_sign": {"agree": 3, "disagree": 0}, "on_each_pair's_order": {"agree": 2, "disagree": 0, "too_close_to_tell": 1}, "mean_difference": -0.13, "mean_absolute_difference_as_percent_of_the_mean_size": 8.8, "mean_absolute_difference_in_changes_between_members_as_percent_of_their_mean_size": 4.8}, "r²SCAN-D4 against ωB97M-V": {"on_each_member's_sign": {"agree": 3, "disagree": 0}, "on_each_pair's_order": {"agree": 2, "disagree": 0, "too_close_to_tell": 1}, "mean_difference": -0.103, "mean_absolute_difference_as_percent_of_the_mean_size": 7.0, "mean_absolute_difference_in_changes_between_members_as_percent_of_their_mean_size": 6.5}, "B2GP-PLYP-D3(BJ) against ωB97M-V": {"on_each_member's_sign": {"agree": 3, "disagree": 0}, "on_each_pair's_order": {"agree": 2, "disagree": 0, "too_close_to_tell": 1}, "mean_difference": -0.0867, "mean_absolute_difference_as_percent_of_the_mean_size": 5.9, "mean_absolute_difference_in_changes_between_members_as_percent_of_their_mean_size": 3.2}, "CCSD(T) against ωB97M-V": {"on_each_member's_sign": {"agree": 3, "disagree": 0}, "on_each_pair's_order": {"agree": 2, "disagree": 0, "too_close_to_tell": 1}, "mean_difference": -0.02, "mean_absolute_difference_as_percent_of_the_mean_size": 1.8, "mean_absolute_difference_in_changes_between_members_as_percent_of_their_mean_size": 11.3}}}, {"quantity": "the threshold at 0 K of dissociative ionisation, in eV", "methods_and_checks": ["A threshold is the least energy that an electron has to bring for the parts at rest, with no barrier or resonance calculated, and a negative one means that the step gives out energy. Single points in PySCF, in a triple-zeta basis with diffuse functions (quadruple zeta for CCSD(T)), on ωB97X-D3(BJ) structures, with a shared spin–orbit shift and, unless the value is vertical, zero-point energy. A member may never have been made. Each ion has the lowest form that any start reached. Other isomers weren't searched for, and may lie lower. The check that follows covers only the members that are marked as within it. On 16 measured thresholds of dissociative ionisation (of halomethanes, three hydrides and three carbonyls), ωB97M-V is off by a mean of 0.25 eV (2.1%), which passes the limit of 3% that was set beforehand, as do its trends."], "members": [{"member": "e⁻ + MgCp(NCO) → Mg(NCO)⁺ + Cp + 2 e⁻ (X = Cp)", "ωB97M-V": 11.33, "PBE0-D3(BJ)": 11.37, "r²SCAN-D4": 11.28, "B2GP-PLYP-D3(BJ)": 11.43, "CCSD(T)": 11.46}, {"member": "e⁻ + MgCl(NCO) → Mg(NCO)⁺ + Cl + 2 e⁻ (X = Cl)", "ωB97M-V": 12.51, "PBE0-D3(BJ)": 12.52, "r²SCAN-D4": 12.53, "B2GP-PLYP-D3(BJ)": 12.5, "CCSD(T)": 12.52}, {"member": "e⁻ + Mg(NCO)2 → Mg(NCO)⁺ + NCO + 2 e⁻ (X = NCO, isocyanato)", "ωB97M-V": 12.47, "PBE0-D3(BJ)": 12.48, "r²SCAN-D4": 12.4, "B2GP-PLYP-D3(BJ)": 12.64, "CCSD(T)": 12.58}], "agreement": {"margin": 0.05, "all methods": {"on_each_member's_sign": {"agree": 3, "disagree": 0}, "on_each_pair's_order": {"agree": 2, "disagree": 1}}, "PBE0-D3(BJ) against ωB97M-V": {"on_each_member's_sign": {"agree": 3, "disagree": 0}, "on_each_pair's_order": {"agree": 2, "disagree": 0, "too_close_to_tell": 1}, "mean_difference": 0.02, "mean_absolute_difference_as_percent_of_the_mean_size": 0.2, "mean_absolute_difference_in_changes_between_members_as_percent_of_their_mean_size": 2.5}, "r²SCAN-D4 against ωB97M-V": {"on_each_member's_sign": {"agree": 3, "disagree": 0}, "on_each_pair's_order": {"agree": 2, "disagree": 0, "too_close_to_tell": 1}, "mean_difference": -0.0333, "mean_absolute_difference_as_percent_of_the_mean_size": 0.4, "mean_absolute_difference_in_changes_between_members_as_percent_of_their_mean_size": 7.6}, "B2GP-PLYP-D3(BJ) against ωB97M-V": {"on_each_member's_sign": {"agree": 3, "disagree": 0}, "on_each_pair's_order": {"agree": 2, "disagree": 0, "too_close_to_tell": 1}, "mean_difference": 0.0867, "mean_absolute_difference_as_percent_of_the_mean_size": 0.8, "mean_absolute_difference_in_changes_between_members_as_percent_of_their_mean_size": 15.3}, "CCSD(T) against ωB97M-V": {"on_each_member's_sign": {"agree": 3, "disagree": 0}, "on_each_pair's_order": {"agree": 2, "disagree": 0, "too_close_to_tell": 1}, "mean_difference": 0.0833, "mean_absolute_difference_as_percent_of_the_mean_size": 0.7, "mean_absolute_difference_in_changes_between_members_as_percent_of_their_mean_size": 10.2}}}, {"quantity": "the threshold at 0 K of dissociative attachment, with the electron on what remains, in eV", "methods_and_checks": ["A threshold is the least energy that an electron has to bring for the parts at rest, with no barrier or resonance calculated, and a negative one means that the step gives out energy. Single points in PySCF, in a triple-zeta basis with diffuse functions (quadruple zeta for CCSD(T)), on ωB97X-D3(BJ) structures, with a shared spin–orbit shift and, unless the value is vertical, zero-point energy. A member may never have been made. Each ion has the lowest form that any start reached. Other isomers weren't searched for, and may lie lower. Thresholds of attachment aren't checked against measurements."], "members": [{"member": "e⁻ + MgCp(NCO) → Mg(NCO)⁻ + Cp (X = Cp)", "ωB97M-V": 1.97, "PBE0-D3(BJ)": 1.91, "r²SCAN-D4": 2.0, "B2GP-PLYP-D3(BJ)": 2.06, "CCSD(T)": 2.0}, {"member": "e⁻ + MgCl(NCO) → Mg(NCO)⁻ + Cl (X = Cl)", "ωB97M-V": 3.15, "PBE0-D3(BJ)": 3.05, "r²SCAN-D4": 3.25, "B2GP-PLYP-D3(BJ)": 3.13, "CCSD(T)": 3.07}, {"member": "e⁻ + Mg(NCO)2 → Mg(NCO)⁻ + NCO (X = NCO, isocyanato)", "ωB97M-V": 3.1, "PBE0-D3(BJ)": 3.02, "r²SCAN-D4": 3.12, "B2GP-PLYP-D3(BJ)": 3.27, "CCSD(T)": 3.13}], "agreement": {"margin": 0.05, "all methods": {"on_each_member's_sign": {"agree": 3, "disagree": 0}, "on_each_pair's_order": {"agree": 2, "disagree": 1}}, "PBE0-D3(BJ) against ωB97M-V": {"on_each_member's_sign": {"agree": 3, "disagree": 0}, "on_each_pair's_order": {"agree": 2, "disagree": 0, "too_close_to_tell": 1}, "mean_difference": -0.08, "mean_absolute_difference_as_percent_of_the_mean_size": 2.9, "mean_absolute_difference_in_changes_between_members_as_percent_of_their_mean_size": 3.4}, "r²SCAN-D4 against ωB97M-V": {"on_each_member's_sign": {"agree": 3, "disagree": 0}, "on_each_pair's_order": {"agree": 2, "disagree": 0, "too_close_to_tell": 1}, "mean_difference": 0.05, "mean_absolute_difference_as_percent_of_the_mean_size": 1.8, "mean_absolute_difference_in_changes_between_members_as_percent_of_their_mean_size": 6.8}, "B2GP-PLYP-D3(BJ) against ωB97M-V": {"on_each_member's_sign": {"agree": 3, "disagree": 0}, "on_each_pair's_order": {"agree": 2, "disagree": 0, "too_close_to_tell": 1}, "mean_difference": 0.08, "mean_absolute_difference_as_percent_of_the_mean_size": 3.4, "mean_absolute_difference_in_changes_between_members_as_percent_of_their_mean_size": 16.1}, "CCSD(T) against ωB97M-V": {"on_each_member's_sign": {"agree": 3, "disagree": 0}, "on_each_pair's_order": {"agree": 2, "disagree": 0, "too_close_to_tell": 1}, "mean_difference": -0.00667, "mean_absolute_difference_as_percent_of_the_mean_size": 1.7, "mean_absolute_difference_in_changes_between_members_as_percent_of_their_mean_size": 9.3}}}]}